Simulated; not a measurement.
{"formula": "Nb2V3Si4", "space_group": "P2_1/c", "property": "electric field gradients and quadrupole couplings", "method": {"name": "r²SCAN", "program": "dft", "known_error": "In our tests on 74 crystals, none a known magnet or with a U, 83 quadrupole couplings lay typically 10% from the measured ones, but small ones can be far off, and in four salts with nearly degenerate d orbitals Fe's Mössbauer splittings were mostly 1.6 to 3 times too large."}, "notes": ["The gradients are for atoms at rest. Vzz is the tensor's principal value of largest size. A coupling is the size of eQVzz/h, for the isotope's tabulated quadrupole moment Q (Stone, IAEA, INDC(NDS)-0833, 2021). A site's number counts its element's sites in the structure's order.", "The gradients are those of the magnetic state, whose order, uneven filling of the orbitals or slight distortion can give a site a gradient or an asymmetry that the structure's symmetry forbids. Where it makes a site's atoms differ, the largest is given. An NQR line leaves out the hyperfine field of that order, which would split it."], "caution": "Some of these results are doubtful; see the notes after them.", "values": {"sites": {"Nb": {"Vzz_1e21_V_per_m2": 1.78, "asymmetry": 0.73, "Vzz_axis": "at 69° to its shortest bond (to Si)", "isotope": "93Nb", "quadrupole_coupling_size_MHz": 13.7, "highest_NQR_line_MHz": 2.19}, "V1": {"Vzz_1e21_V_per_m2": 1.89, "asymmetry": 0.38, "isotope": "51V", "quadrupole_coupling_size_MHz": 2.38, "highest_NQR_line_MHz": 0.502}, "V2": {"Vzz_1e21_V_per_m2": 2.22, "asymmetry": 0.97, "isotope": "51V", "quadrupole_coupling_size_MHz": 2.79, "highest_NQR_line_MHz": 0.536}, "Si1": {"Vzz_1e21_V_per_m2": 1.76, "asymmetry": 0.85}, "Si2": {"Vzz_1e21_V_per_m2": -2.27, "asymmetry": 0.45}}}, "structure": {"cell": {"a": 6.459, "b": 6.471, "c": 6.372, "beta": 109.54}, "sites": [["Nb", "4e", 0.3098, 0.1706, 0.44], ["V", "2a", 0, 0, 0], ["V", "4e", 0.2479, 0.6724, 0.2539], ["Si", "4e", 0.005, 0.1295, 0.6318], ["Si", "4e", 0.4234, 0.5407, 0.6458]], "relaxed_in": "r²SCAN", "starting_structure": "a calculated one from the Alexandria database"}, "ground_state": {"method": "r²SCAN", "program": "dft", "energy_above_hull_meV_per_atom": 0, "magnetic_order": "antiferromagnetic", "kind_of_order_is_decided_in_this_method": false}, "notes_on_the_results": {"notes": ["By Löwdin's projections, Nb's d orbitals hold 4.50 electrons, and dxy + dx²−y² − (dxz + dyz)/2 − dz² is +0.03, with z along the axis of Vzz. These counts move charge from anions to cations, so they compare only between sites with like neighbours, and to about 0.03 electron. A positive imbalance makes Vzz more positive, but uneven p orbitals, which aren't counted, often outweigh it.", "At V1, V2, Si1 and Si2, a coarser mesh of k-points may change the gradient by up to a quarter, or by 0.04 × 10²¹ V/m² where it is small.", "Where the asymmetry is near 1, Vzz's sign and axis say little.", "The remaining notes are on the crystal's structure and ground state.", "The magnetic order is undecided, since the lowest states are too close to rank with confidence. Only some starts reach its moments, and DFT often gives such a metal moments that the real one lacks, so this one's may not be real."]}, "run_times": {"this_property": ["r²SCAN single point with electric field gradients, 2 runs (36 atoms, spin-polarised): 99 s (120 k-points) and 2.3 min (192 k-points) on 16 vCPUs (AMD EPYC).", "r²SCAN single point (36 atoms, 192 k-points, spin-polarised): 4.5 min on 16 vCPUs (AMD EPYC).", "Together these used 2.2 vCPU-hours."]}}